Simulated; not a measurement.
{"formula": "SrSc2O4", "space_group": "Cmcm", "property": "spin–orbit splittings at the band edges", "method": {"name": "r²SCAN with spin–orbit coupling", "program": "dft", "known_error": "In our tests on 11 semiconductors with no atom heavier than tellurium, r²SCAN's split-off energies were typically 5% under the measured ones (in Carrier and Wei, arXiv:cond-mat/0403409), while its gaps are usually too narrow, and its spin splittings have had only one test against measurement (Sakano et al., arXiv:1205.3005)."}, "notes": ["The bands, and so the gap, were made self-consistent with spin–orbit coupling, with no atom moved.", "The crystal has an inversion, which with time reversal keeps every level twofold, so no band's spins are split.", "Coordinates of k are in the reciprocal axes of the conventional cell.", "The remaining notes are on the crystal's structure and ground state.", "The gap in r²SCAN is typically 20 to 30% too narrow, by our tests."], "caution": "The crystal's structure or ground state is in some doubt; see the notes after the results.", "structure": {"cell": {"a": 3.179, "b": 10.447, "c": 10.6}, "sites": [["Sr", "4c", 0, 0.1115, 0.25], ["Sc", "8f", 0, 0.3649, 0.0706], ["O", "4a", 0, 0, 0], ["O", "4c", 0, 0.4355, 0.25], ["O", "8f", 0, 0.2629, 0.6045]], "relaxed_in": "r²SCAN", "starting_structure": "a calculated one from the Materials Project"}, "values": {"r²SCAN_gap_without_the_coupling_eV": 3.32, "r²SCAN_gap_with_the_coupling_eV": 3.32, "valence_top_at": "Γ", "conduction_bottom_at": "zone-boundary point k = (0, 1, 0)", "valence_spin_splitting_meV": 0, "valence_spin_splitting_coefficient_α_eV_Å": 0, "conduction_spin_splitting_meV": 0, "conduction_spin_splitting_coefficient_α_eV_Å": 0}, "ground_state": {"method": "r²SCAN", "program": "dft", "energy_above_hull_meV_per_atom": 32, "magnetic_order": "none"}, "notes_on_the_results": {"notes": ["Without the coupling, neither edge is a threefold level that lies clear of the other bands, so no split-off energy is given.", "The remaining notes are on the crystal's structure and ground state.", "The crystal lies 32 meV per atom above another structure of this formula, one from the Materials Project in space group Pnma."]}, "run_times": {"this_property": ["r²SCAN+SOC single point with band energies (14 atoms, 80 k-points, with a search for the band edges over many further k-points): 19 s on 16 vCPUs (AMD EPYC)."]}}